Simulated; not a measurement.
{"formula": "CeTh4O10", "space_group": "R-3m", "property": "electric field gradients and quadrupole couplings", "method": {"name": "r²SCAN", "program": "dft", "known_error": "In our tests on 74 crystals, 83 quadrupole couplings of various elements lay typically 10% from the measured ones, and within 25% four times in five, though small ones can be far off."}, "notes": ["The gradients are for atoms at rest. Vzz is the tensor's principal value of largest size. A coupling is the size of eQVzz/h, for the isotope's tabulated quadrupole moment Q (Stone, IAEA, INDC(NDS)-0833, 2021). A site's number counts its element's sites in the structure's order.", "Spin–orbit coupling is left out, which can move the gradients at and beside Ce and Th. In our tests it moved some heavy elements' by next to nothing, and Bi's in Bi₂Se₃ by over half.", "We haven't compared a gradient at Th1 and Th2 with measurement, so the known error doesn't cover it.", "The remaining notes are on the crystal's structure and ground state.", "The gap in r²SCAN is typically 20 to 30% too narrow, by our tests.", "With spin–orbit coupling a gap in r²SCAN is usually too narrow, so it needn't be nearer the real one than the gap without."], "values": {"sites": {"Ce": {"Vzz_1e21_V_per_m2": -3.32, "asymmetry": 0.0}, "Th1": {"Vzz_1e21_V_per_m2": 2.6, "asymmetry": 0.0, "isotope": "229Th", "quadrupole_coupling_size_MHz": 196, "highest_NQR_line_MHz": 58.7}, "Th2": {"Vzz_1e21_V_per_m2": -0.68, "asymmetry": 0.0, "isotope": "229Th", "quadrupole_coupling_size_MHz": 51.2, "highest_NQR_line_MHz": 15.3}, "O1": {"Vzz_1e21_V_per_m2": 0.69, "asymmetry": 0.0, "Vzz_axis": "along c (towards a neighbouring Ce)", "isotope": "17O", "quadrupole_coupling_size_MHz": 0.43, "highest_NQR_line_MHz": 0.129}, "O2": {"Vzz_1e21_V_per_m2": 0.068, "asymmetry": 0.0, "Vzz_axis": "along c (towards a neighbouring Th)", "isotope": "17O", "quadrupole_coupling_size_MHz": 0.042, "highest_NQR_line_MHz": 0.013}, "O3": {"Vzz_1e21_V_per_m2": 0.026, "asymmetry": 0.0, "Vzz_axis": "along c (towards a neighbouring Th)", "isotope": "17O", "quadrupole_coupling_size_MHz": 0.016, "highest_NQR_line_MHz": 0.005}, "O4": {"Vzz_1e21_V_per_m2": -0.9, "asymmetry": 0.0, "Vzz_axis": "along c (towards a neighbouring Th)", "isotope": "17O", "quadrupole_coupling_size_MHz": 0.555, "highest_NQR_line_MHz": 0.167}, "O5": {"Vzz_1e21_V_per_m2": 0.075, "asymmetry": 0.0, "Vzz_axis": "along c (towards a neighbouring Th)", "isotope": "17O", "quadrupole_coupling_size_MHz": 0.047, "highest_NQR_line_MHz": 0.014}}}, "structure": {"cell": {"a": 3.943, "c": 48.167}, "sites": [["Ce", "3a", 0, 0, 0], ["Th", "6c", 0, 0, 0.2004], ["Th", "6c", 0, 0, 0.3988], ["O", "6c", 0, 0, 0.0486], ["O", "6c", 0, 0, 0.1499], ["O", "6c", 0, 0, 0.251], ["O", "6c", 0, 0, 0.349], ["O", "6c", 0, 0, 0.4494]], "relaxed_in": "r²SCAN", "starting_structure": "a calculated one from the Alexandria database"}, "ground_state": {"method": "r²SCAN", "program": "dft", "energy_above_hull_meV_per_atom": 5, "magnetic_order": "none"}, "notes_on_the_results": {"notes": ["By Löwdin's projections, O1's p orbital along the axis of Vzz holds 1.61 electrons, and the two across it 1.63 each on average; O4's p orbital along the axis of Vzz holds 1.62 electrons, and the two across it 1.61 each on average; O5's p orbital along the axis of Vzz holds 1.63 electrons, and the two across it 1.63 each on average. These counts move charge from anions to cations, so they compare only between sites with like neighbours, and to about 0.03 electron. In our tests an imbalance of under 0.2 electron followed the gradient poorly."]}, "run_times": {"this_property": ["r²SCAN single point with electric field gradients (15 atoms, 200 k-points): 28 s on 4 vCPUs (Intel Xeon).", "r²SCAN single point (15 atoms, 200 k-points): 36 s on 4 vCPUs (Intel Xeon).", "Together these used 4.3 vCPU-minutes."]}}